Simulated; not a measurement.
{"formula": "FePt3", "space_group": "Pm-3m", "property": "shifts of the vibrations at Γ with pressure", "method": {"name": "harmonic modes at Γ, from force constants by displacements in r²SCAN, in cells with 2% less and more volume, with the shape and atoms relaxed, in the same magnetic order", "program": "The DFT code, with our own scripts for the modes and their slopes", "known_error": "In our only test on a metal, Sb, the slope was nearly twice the measured one, while in 14 insulators without moments, half of 62 measured slopes, all under 10 cm⁻¹ per GPa, were met within 0.4."}, "notes": ["A Grüneisen parameter is −d ln ν/d ln V, and a slope is that times the frequency over the bulk modulus, both at zero pressure and 0 K.", "In our tests, two codes' Grüneisen parameters differed by up to 0.15 for lines above 170 cm⁻¹, and mostly by up to 0.4 for those from 90 to 150, and none under 90 was compared. For a line near 90 cm⁻¹ that pressure softens fast, they were −5.9 and −4.4.", "The magnetic order lowers the symmetry, and so splits some lines. Their means are given.", "The k-points can move a metal's low modes far: in our tests a denser mesh raised one by half in one metal, and made a large imaginary one real in another.", "The values leave out spin–orbit coupling.", "The remaining notes are on the crystal's structure and ground state.", "A non-collinear magnetic order, of which none was calculated, may be lower.", "r²SCAN can give a metal moments that are too large, or that the real one lacks, and can choose the wrong order."], "caution": "Some of these results are doubtful; see the notes after them.", "structure": {"cell": {"a": 3.884}, "sites": [["Fe", "1a", 0, 0, 0], ["Pt", "3c", 0, 0.5, 0.5]], "relaxed_in": "r²SCAN", "starting_structure": "a measured one from the Crystallography Open Database"}, "values": {"highest_mode_slope_cm-1_per_GPa": 2.1, "highest_mode_gruneisen_parameter": 2.78, "least_gruneisen_parameter_of_modes_from_50_cm-1": 2.7, "modes": [{"frequency_cm-1": 113, "symmetry": "T2u", "allowed_in": "neither Raman nor infrared", "gruneisen_parameter": 2.7, "slope_cm-1_per_GPa": 1.2, "kinetic_energy_and_motion": "Pt 100%"}, {"frequency_cm-1": 155, "symmetry": "T1u", "allowed_in": "infrared", "gruneisen_parameter": 3.2, "slope_cm-1_per_GPa": 2.0, "kinetic_energy_and_motion": "Fe 75%, Pt 25%"}, {"frequency_cm-1": 193, "symmetry": "T1u", "allowed_in": "infrared", "gruneisen_parameter": 2.78, "slope_cm-1_per_GPa": 2.1, "kinetic_energy_and_motion": "Pt 84%, Fe 16%"}], "bulk_modulus_GPa": 250}, "ground_state": {"method": "r²SCAN", "program": "dft", "energy_above_hull_meV_per_atom": 0, "magnetic_order": "antiferromagnetic"}, "notes_on_the_results": {"notes": ["If it's really a metal, free electrons largely hide the infrared lines.", "A separate calculation of its harmonic spectrum, by frozen waves, found no imaginary mode at its own wavevectors.", "The remaining notes are on the crystal's structure and ground state.", "Learned potentials relaxed some other structures of this formula and put them higher, and DFT didn't calculate them, so one may still be lower.", "In its magnetic order, a distortion strains the crystal by up to 0.8%, which is averaged out in the structure that is given."]}, "run_times": {"this_property": ["r²SCAN relaxation in a fixed cell, 5 runs (8 atoms, 810 k-points, spin-polarised, 1 step): 12 to 25 s each on 16 vCPUs, summing to 84 s.", "r²SCAN finite-difference Γ-point phonons with their ground state, 3 runs (8 atoms, 810 k-points, spin-polarised): 3.1 to 5.0 min each on 16 vCPUs (AMD EPYC), summing to 11 min.", "Together these used 3.4 vCPU-hours."]}}